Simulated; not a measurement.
{"formula": "Y4Ge3", "space_group": "I-43d", "property": "surface energy and work function", "of": {"face": "(1 0 0)", "terminations": ["Ge, with 2 Y at 0.53 Å beneath it as cut", "2 Y, with 2 Ge at 0.57 Å beneath it as cut"]}, "method": {"name": "r²SCAN on a slab", "program": "dft", "known_error": "In our r²SCAN tests, work functions were 0.2 eV too low on average and up to 0.7 (37 faces of 16 crystals), and five elements' mean surface energies within 21% of measurement; compounds' are untested."}, "notes": ["The surface stress is rough: in our test on one face of a metal, it went from 0.8 to 1.9 N/m with the mesh and the thickness.", "The cut breaks 20.4 Y–Ge (2.89 to 3.25 Å) and 5.1 Y–Y (3.47 Å) bonds per nm², for the two new faces together.", "The slab's two sides differ, so its energy and stress are their means, and any pair of numbers is in the order of the terminations.", "The slab is bare and stoichiometric. A learned potential (PET-OMat) chose its cut and starting positions, from which r²SCAN relaxed it, with its middle held. A reconstruction may have been missed, and no other thickness was tried."], "structure": {"cell": {"a": 8.847}, "sites": [["Y", "16c", 0.0648, 0.0648, 0.0648], ["Ge", "12a", 0.375, 0, 0.25]], "relaxed_in": "r²SCAN", "starting_structure": "a calculated one from the Alexandria database", "slab": {"atoms": 42, "thickness_A": 13.3, "surface_cell": {"a": 8.85, "b": 8.85, "gamma": 90.0}}}, "values": {"mean_surface_energy_J_per_m2": 1.38, "work_function_eV": [4.16, 3.15], "mean_tensile_surface_stress_averaged_over_directions_N_per_m": 0.6, "outer_atoms_move_out_from_slab_middle_A": [{"Ge": -0.21}, {"Y": -0.15}]}, "ground_state": {"method": "r²SCAN", "program": "dft", "energy_above_hull_meV_per_atom": 0, "magnetic_order": "none"}, "notes_on_the_results": {"notes": ["Another cut of this face gives 1.27 J/m², as the mean of its two sides.", "Another cut of this face gives 1.38 J/m²."]}, "run_times": {"this_property": ["The learned potential PET-OMat, first guess at the structure, which DFT may not use (14 atoms): 16 s on 4 vCPUs (Intel Xeon).", "The learned potential PET-OMat, screening and relaxations of candidate slabs, 3 runs (at most 112 atoms): from 60 s (1 face) to 3.7 min (8 faces) on 16 vCPUs (AMD EPYC), summing to 5.9 min.", "r²SCAN relaxation in a fixed cell, 7 runs (cell with vacuum): from 61 s (42 atoms, 15 k-points, 5 steps) to 3.9 min (56 atoms, 15 k-points, 5 steps) on 16 vCPUs (AMD EPYC), summing to 15 min.", "r²SCAN single point, 9 runs: from 59 s (42 atoms, 40 k-points, cell with vacuum) to 4.6 min (56 atoms, 32 k-points, cell with vacuum) on 16 vCPUs, summing to 20 min.", "r²SCAN single point (42 atoms, 40 k-points, cell with vacuum): 6 s on one H100 GPU.", "r²SCAN single point (14 atoms, 735 k-points): 3.2 min on 4 vCPUs (Intel Xeon 6975P-C).", "r²SCAN single point with band energies (42 atoms, 49 k-points, bands at 16 k-points, cell with vacuum): 1.8 min on 16 vCPUs (AMD EPYC).", "Together these used 12 vCPU-hours and 6 s of an H100.", "These runs were for 7 cuts of its faces together."]}}